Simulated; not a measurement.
{"formula": "La3Pd2B2N3", "space_group": "I4/mmm", "property": "relaxed structure and formation energy", "method": {"name": "r²SCAN", "program": "dft", "known_error": "On compounds other than oxides and halides in our tests, it missed measured formation enthalpies by 0.06 eV per atom and volumes by 1.6% on average. Its competing phases and elements may have used any of our builds. Put on one zero, their energies agreed within 0.13 meV per atom in nine of ten, but about one magnetic run in fifty ended in another state."}, "notes": ["A learned potential took the relaxation's first steps, and DFT finished it. No distortion of lower symmetry was looked for, except any that an order of spins or orbitals brings, so the crystal may be unstable against one.", "The hull is built from a list of measured and predicted phases of these elements, in the same method. Most of those were relaxed by a learned potential and then loosely by DFT, which in a few left the potential's cell as it was.", "In our tests the cohesive energies of 22 transition metals missed by 0.4 eV per atom on average, and a compound carries its elements' errors in proportion.", "The states at the Fermi level are averaged over about 0.1 eV.", "A label such as La1 counts that element's sites, in the structure's order.", "Our list of phases has no other structure of this formula, so none was compared."], "structure": {"cell": {"a": 3.82, "c": 20.964}, "sites": [["La", "2a", 0, 0, 0], ["La", "4e", 0, 0, 0.3775], ["Pd", "4d", 0, 0.5, 0.25], ["B", "4e", 0, 0, 0.1883], ["N", "2b", 0, 0, 0.5], ["N", "4e", 0, 0, 0.1211]], "relaxed_in": "r²SCAN", "before_relaxation": {"source": "a calculated one from the Alexandria database", "space_group": "I4/mmm", "cell": {"a": 3.839, "c": 20.939}, "sites": [["La", "2a", 0, 0, 0], ["La", "4e", 0, 0, 0.3778], ["Pd", "4d", 0, 0.5, 0.25], ["B", "4e", 0, 0, 0.1886], ["N", "2b", 0, 0, 0.5], ["N", "4e", 0, 0, 0.1211]]}}, "values": {"formation_energy_eV_per_atom": -1.21, "energy_above_hull_meV_per_atom": 71, "cohesive_energy_eV_per_atom": 5.88, "band_gap_eV": 0.0, "states_at_fermi_level_per_eV_per_atom": 0.38, "unenhanced_sommerfeld_coefficient_mJ_per_K2_per_mol_of_atoms": 0.9, "density_g_per_cm3": 7.52, "volume_Å3_per_atom": 15.3, "magnetic_order": "none", "dimensions_of_bonding": 3, "is_polar": false, "nearest_neighbours_Å": {"B–N": 1.41, "Pd–B": 2.31, "La–N": 2.54}, "neighbours": {"La1": "6 N (2 at 2.54 and 4 at 2.70 Å) and 12 La (8 at 3.73 and 4 at 3.82 Å) [LaN₆ octahedron]", "La2": "5 N (1 at 2.57 and 4 at 2.70 Å), 4 B at 3.03 Å, 4 Pd at 3.28 Å and 8 La (4 at 3.73 and 4 at 3.82 Å)", "Pd": "4 B at 2.31 Å, 4 Pd at 2.70 Å and 4 La at 3.28 Å [PdB₄ tetrahedron]", "B": "1 N at 1.41 Å and 4 Pd at 2.31 Å", "N1": "6 La (2 at 2.57 and 4 at 2.70 Å)", "N2": "1 B at 1.41 Å and 5 La (1 at 2.54 and 4 at 2.70 Å)"}, "lowest_mixture_of_other_formulas": [{"formula": "LaBN2", "space_group": "P-1", "share_of_atoms": 0.427, "formation_energy_eV_per_atom": -1.564, "structure_is_from": "the Materials Project"}, {"formula": "La3Pd5", "space_group": "Fdd2", "share_of_atoms": 0.32, "formation_energy_eV_per_atom": -0.879, "structure_is_by_analogy": true}, {"formula": "La3B2N4", "space_group": "Immm", "share_of_atoms": 0.195, "formation_energy_eV_per_atom": -1.514, "structure_is_from": "the Materials Project"}, {"formula": "LaB6", "space_group": "Pm-3m", "share_of_atoms": 0.058, "formation_energy_eV_per_atom": -0.628, "structure_is_from": "the Materials Project"}], "energy_above_that_mixture_meV_per_atom": 71}, "notes_on_the_results": {"notes": ["Through its 6 N, La1 shares edges with 12 La, and corners with 4 La (La–N–La 180°). Through its 5 N, La2 shares edges with 8 La, and corners with 5 La (La–N–La 179 to 180°). That count leaves out Pd and B.", "The formation energy is relative to double hcp La, fcc Pd (ferromagnetic in r²SCAN, unlike the real metal; the moments lower that metal by about 10 meV per Pd atom), α-rhombohedral B and N₂ molecules.", "No lower state came from starting with parallel spins."]}, "run_times": {"relaxation_and_ground_state": ["The learned potential PET-MAD, first guess at the structure, which DFT may not use (10 atoms): 14 s on 4 vCPUs (AMD EPYC).", "r²SCAN single point, 5 runs (10 atoms): from 8 s (243 k-points, light settings) to 15 s (675 k-points) on 4 vCPUs (AMD EPYC), summing to 64 s.", "r²SCAN relaxation (10 atoms, 256 k-points, 6 steps): 18 s on 4 vCPUs (AMD EPYC).", "r²SCAN relaxation (10 atoms, 675 k-points, 5 steps): 12 s on 16 vCPUs (AMD EPYC).", "r²SCAN single point with band energies (10 atoms, 288 k-points, bands at 157 k-points): 10 s on 16 vCPUs (AMD EPYC).", "Together these used 12 vCPU-minutes."]}}